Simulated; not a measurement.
{"formula": "WMo2Te4Se2", "space_group": "P3m1", "property": "spin–orbit splittings at the band edges", "method": {"name": "r²SCAN with spin–orbit coupling", "program": "dft", "known_error": "In our tests on 11 semiconductors with no atom heavier than tellurium, r²SCAN's split-off energies were typically 5% under the measured ones (in Carrier and Wei, arXiv:cond-mat/0403409), while its gaps are usually too narrow, and its spin splittings have had only one test against measurement (Sakano et al., arXiv:1205.3005)."}, "notes": ["The bands, and so the gap, were made self-consistent with spin–orbit coupling, with no atom moved.", "The remaining notes are on the crystal's structure and ground state.", "Without spin–orbit coupling, a narrow gap in r²SCAN+rVV10 of a compound of Sb, Te, Hg or Tl can be too wide as well as too narrow."], "values": {"r²SCAN_gap_without_the_coupling_eV": 0.59, "r²SCAN_gap_with_the_coupling_eV": 0.5, "valence_top_at": "H", "conduction_bottom_at": "H", "valence_spin_splitting_meV": 8, "conduction_spin_splitting_meV": 19}, "structure": {"cell": {"a": 3.451, "c": 21.477}, "sites": [["W", "1a", 0, 0, 0], ["Mo", "1a", 0, 0, 0.348], ["Mo", "1b", "1/3", "2/3", 0.6826], ["Te", "1a", 0, 0, 0.5974], ["Te", "1a", 0, 0, 0.7677], ["Te", "1b", "1/3", "2/3", 0.2629], ["Te", "1b", "1/3", "2/3", 0.4332], ["Se", "1b", "1/3", "2/3", 0.0752], ["Se", "1b", "1/3", "2/3", 0.9248]], "relaxed_in": "r²SCAN+rVV10", "starting_structure": "a calculated one from the Alexandria database"}, "ground_state": {"method": "r²SCAN+rVV10", "program": "dft", "energy_above_hull_meV_per_atom": 42, "magnetic_order": "none"}, "notes_on_the_results": {"notes": ["Without the coupling, neither edge is a threefold level that lies clear of the other bands, so no split-off energy is given.", "Spins at the valence edge: the band's two branches lie 8.5 meV apart. The edge is a valley away from the k-points at which time reversal makes them meet, so it has no linear coefficient. Of such points the band comes nearest to the edge at A, 134 meV lower, near which its branches part by 2αk, with α of 0.07 eV Å across [0 0 1] and next to nothing along it.", "Spins at the conduction edge: the band's two branches lie 19 meV apart, with their spins along [0 0 1]. The edge is a valley away from the k-points at which time reversal makes them meet, so it has no linear coefficient."]}, "run_times": {"this_property": ["r²SCAN single point, 2 runs (9 atoms): 14 s (98 k-points) and 20 s (225 k-points) on 4 vCPUs (AMD EPYC).", "r²SCAN single point with band energies, 2 runs (9 atoms, 144 k-points): 21 s (bands at 13 k-points) and 37 s (bands at 78 k-points) on 4 vCPUs (AMD EPYC).", "r²SCAN+SOC single point with band energies (9 atoms, 144 k-points, with a search for the band edges over many further k-points): 51 s on 16 vCPUs (AMD EPYC).", "Together these used 20 vCPU-minutes."]}}